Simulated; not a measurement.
{"formula": "Hf15SiO32", "space_group": "P1", "property": "orbital make-up of the electronic states", "method": {"name": "r²SCAN, with Löwdin's projections of the states", "program": "our DFT code", "known_error": "In our tests on 61 crystals, our DFT code and VASP agreed within 0.05 eV on a centre and 1 point on a share nine times in ten, but another choice of orbitals often changes a share by 10 to 60% of itself, and typically moves a centre by 0.1 eV, or by 0.3 for an early metal's d and 0.7 for a metal's p."}, "notes": ["Our DFT code projects the states on free atoms' orbitals, made orthogonal by Löwdin's method, and our own script averages over energy, so counts and shares are approximate.", "A shell's centre is the mean energy of the middle 80% of its filled states, over all its element's atoms, and its marks are the means around their 10% and 90% points. Its count includes its share of the bonds, so a formally empty shell has one too.", "What a shell has below the lowest energy that is counted, as in the 2s bands of N, O and F, is left out, so its count can be short.", "Energies are from the valence-band top, and states are counted down to −12 eV. A shell may have gaps between its marks, so its centre is a mean and needn't be a level. Weight in a distant band can pull a mark far out, and the centre too.", "The shares of the highest filled and the lowest empty state are means over any states that are degenerate with them. Those within 0.3 eV can differ, since a flatter band nearby can outweigh that state.", "The rest of the states lies in shells that aren't named, such as most elements' outer s, or in no orbital, as between the atoms. Most metals' empty p shells aren't projected on, so their neighbours' counts and shares take in part of that weight.", "These states are calculated without spin–orbit coupling, which would split Hf 5d.", "The remaining notes are on the crystal's structure and ground state.", "The gap in r²SCAN is typically 20 to 30% too narrow, by our tests."], "values": {"filled_shells": {"Hf 5d": {"electrons_per_atom": 1.7, "centre_eV": -3.4, "lower_mark_eV": -4.9, "upper_mark_eV": -1.3}, "Si 3p": {"electrons_per_atom": 0.9, "centre_eV": -4.41, "lower_mark_eV": -5.2, "upper_mark_eV": -2.4}, "O 2p": {"electrons_per_atom": 4.9, "centre_eV": -2.42, "lower_mark_eV": -4.6, "upper_mark_eV": -0.6}}, "shares_within_0.3_eV_of_the_valence_band_top_percent": {"O 2p": 96, "Hf 5d": 3, "the rest": 2}, "shares_within_0.3_eV_of_the_conduction_band_bottom_percent": {"Hf 5d": 83, "O 2p": 10, "Si 3p": 1, "the rest": 6}, "shares_of_the_highest_filled_state_percent": {"O 2p": 96, "Hf 5d": 2, "the rest": 2}, "shares_of_the_lowest_empty_state_percent": {"Hf 5d": 83, "O 2p": 10, "Si 3p": 1, "the rest": 6}}, "structure": {"cell": {"a": 6.767, "b": 7.937, "c": 10.221, "alpha": 90.15, "beta": 90.93, "gamma": 92.72}, "sites": [["Hf", "1a", 0, 0, 0], ["Hf", "1a", 0.0004, 0.0068, 0.5012], ["Hf", "1a", 0.0176, 0.4348, 0.0468], ["Hf", "1a", 0.243, 0.7469, 0.7912], ["Hf", "1a", 0.2538, 0.7452, 0.2986], ["Hf", "1a", 0.2606, 0.1942, 0.7528], ["Hf", "1a", 0.2766, 0.1834, 0.2528], ["Hf", "1a", 0.5017, 0.5012, 0.0059], ["Hf", "1a", 0.5038, 0.4979, 0.5094], ["Hf", "1a", 0.5158, 0.9389, 0.0429], ["Hf", "1a", 0.5177, 0.9429, 0.5458], ["Hf", "1a", 0.7493, 0.2602, 0.7903], ["Hf", "1a", 0.7557, 0.6879, 0.7518], ["Hf", "1a", 0.7674, 0.2554, 0.3016], ["Hf", "1a", 0.7697, 0.6921, 0.2535], ["Si", "1a", 0.0491, 0.4481, 0.547], ["O", "1a", 0.0291, 0.598, 0.6672], ["O", "1a", 0.041, 0.2286, 0.8902], ["O", "1a", 0.0492, 0.6167, 0.1842], ["O", "1a", 0.0579, 0.2213, 0.3889], ["O", "1a", 0.2062, 0.9659, 0.6495], ["O", "1a", 0.2069, 0.5611, 0.4396], ["O", "1a", 0.2175, 0.5634, 0.9283], ["O", "1a", 0.2222, 0.9548, 0.1463], ["O", "1a", 0.2774, 0.375, 0.61], ["O", "1a", 0.2913, 0.9779, 0.8997], ["O", "1a", 0.3007, 0.3692, 0.1188], ["O", "1a", 0.3034, 0.9762, 0.402], ["O", "1a", 0.459, 0.7196, 0.6476], ["O", "1a", 0.4643, 0.3117, 0.8737], ["O", "1a", 0.471, 0.7085, 0.1516], ["O", "1a", 0.4845, 0.3228, 0.3678], ["O", "1a", 0.5387, 0.7285, 0.894], ["O", "1a", 0.5389, 0.1295, 0.6762], ["O", "1a", 0.549, 0.7173, 0.3966], ["O", "1a", 0.5577, 0.1173, 0.1829], ["O", "1a", 0.6644, 0.4621, 0.6736], ["O", "1a", 0.7185, 0.0649, 0.9257], ["O", "1a", 0.7205, 0.0631, 0.4273], ["O", "1a", 0.7227, 0.4581, 0.159], ["O", "1a", 0.7929, 0.4811, 0.9108], ["O", "1a", 0.7967, 0.8785, 0.6213], ["O", "1a", 0.7996, 0.8634, 0.1129], ["O", "1a", 0.8336, 0.4637, 0.4429], ["O", "1a", 0.9608, 0.2512, 0.6352], ["O", "1a", 0.9696, 0.8095, 0.8649], ["O", "1a", 0.9719, 0.2052, 0.147], ["O", "1a", 0.9743, 0.8193, 0.3681]], "relaxed_in": "r²SCAN", "starting_structure": "a calculated one from the Open Quantum Materials Database"}, "ground_state": {"method": "r²SCAN", "program": "our DFT code", "energy_above_hull_meV_per_atom": 51, "magnetic_order": "none"}, "run_times": {"this_property": ["Our DFT code, r²SCAN single point with density of states (48 atoms, 48 k-points, 336-point k-mesh for the density of states): 19 min on 16 vCPUs (AMD EPYC)."]}}